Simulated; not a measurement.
{"formula": "Mn2OF2", "space_group": "P1", "property": "orbital make-up of the electronic states", "method": {"name": "r²SCAN+U (U = 1.7 eV on Mn), with Löwdin's projections of the states", "program": "our DFT code", "known_error": "In our tests on eleven compounds of Cr to Ni, VASP's U, which acts on other orbitals than our DFT code's, gave the d states 1 to 9 points more of the valence edge, in one made the lowest empty state another band's, and moved the d states' centre up by up to 0.4 eV and the anion's p down by up to 0.6 in the five where those were compared, while another choice of orbitals often changes a share by 10 to 60% of itself."}, "notes": ["Our DFT code projects the states on free atoms' orbitals, made orthogonal by Löwdin's method, and our own script averages over energy, so counts and shares are approximate.", "A shell's centre is the mean energy of the middle 80% of its filled states, over all its element's atoms, and its marks are the means around their 10% and 90% points. Its count includes its share of the bonds, so a formally empty shell has one too.", "What a shell has below the lowest energy that is counted, as in the 2s bands of N, O and F, is left out, so its count can be short.", "Energies are from the valence-band top, and states are counted down to −12 eV. A shell may have gaps between its marks, so its centre is a mean and needn't be a level. Weight in a distant band can pull a mark far out, and the centre too.", "The U lowers the filled states of the shell that it acts on and raises the empty ones, so these figures depend on its size.", "The shares of the highest filled and the lowest empty state are means over any states that are degenerate with them. Those within 0.3 eV can differ, since a flatter band nearby can outweigh that state.", "The remaining notes are on the crystal's structure and ground state.", "In our tests on five chlorides and bromides, the gap in r²SCAN with a U was up to 1.5 eV too narrow. We have tested no fluoride, whose gap may be several eV too narrow.", "r²SCAN+U can choose the wrong magnetic order, or give one to a crystal that really has none."], "caution": "Some of these results are doubtful; see the notes after them.", "values": {"filled_shells": {"Mn 3d": {"electrons_per_atom": 5.2, "centre_eV": -2.9, "lower_mark_eV": -5.7, "upper_mark_eV": -1.1}, "O 2p": {"electrons_per_atom": 5.3, "centre_eV": -3.46, "lower_mark_eV": -5.4, "upper_mark_eV": -0.9}, "F 2p": {"electrons_per_atom": 5.7, "centre_eV": -6.06, "lower_mark_eV": -7.1, "upper_mark_eV": -3.9}}, "shares_within_0.3_eV_of_the_valence_band_top_percent": {"Mn 3d": 50, "O 2p": 39, "F 2p": 6, "the rest": 5}, "shares_within_0.3_eV_of_the_conduction_band_bottom_percent": {"Mn 3d": 6, "O 2p": 2, "F 2p": 1, "the rest": 91}, "shares_of_the_highest_filled_state_percent": {"Mn 3d": 52, "O 2p": 39, "F 2p": 5, "the rest": 5}, "shares_of_the_lowest_empty_state_percent": {"Mn 3d": 5, "O 2p": 1, "the rest": 94}}, "structure": {"cell": {"a": 8.673, "b": 8.735, "c": 8.762, "alpha": 109.5, "beta": 109.48, "gamma": 109.15}, "sites": [["Mn", "1a", 0, 0, 0], ["Mn", "1a", 0, 0.247, 0.7869], ["Mn", "1a", 0.0027, 0.7388, 0.2729], ["Mn", "1a", 0.0509, 0.4842, 0.5818], ["Mn", "1a", 0.2383, 0.7013, 0.0044], ["Mn", "1a", 0.2419, 0.4094, 0.2236], ["Mn", "1a", 0.298, 0.9558, 0.7707], ["Mn", "1a", 0.3095, 0.2619, 0.5198], ["Mn", "1a", 0.4706, 0.9525, 0.4599], ["Mn", "1a", 0.4816, 0.183, 0.2309], ["Mn", "1a", 0.5035, 0.7036, 0.7775], ["Mn", "1a", 0.5546, 0.4703, 0.0349], ["Mn", "1a", 0.7404, 0.1975, 0.0222], ["Mn", "1a", 0.7425, 0.9793, 0.2888], ["Mn", "1a", 0.7655, 0.5045, 0.7936], ["Mn", "1a", 0.7942, 0.7525, 0.5042], ["O", "1a", 0.248, 0.1767, 0.2475], ["O", "1a", 0.2924, 0.7376, 0.8055], ["O", "1a", 0.476, 0.9378, 0.2251], ["O", "1a", 0.5003, 0.2052, 0.0059], ["O", "1a", 0.5157, 0.4773, 0.7889], ["O", "1a", 0.766, 0.7469, 0.2582], ["O", "1a", 0.9701, 0.2237, -0.0007], ["O", "1a", 0.9789, 0.4685, 0.7772], ["F", "1a", -0.0049, 0.6647, 0.485], ["F", "1a", 0.0202, 0.7822, 0.0515], ["F", "1a", 0.0534, 0.2031, 0.5404], ["F", "1a", 0.0643, 0.9917, 0.7656], ["F", "1a", 0.2298, 0.6741, 0.2802], ["F", "1a", 0.2501, 0.9935, 0.5177], ["F", "1a", 0.2559, 0.4911, 0.4866], ["F", "1a", 0.2986, 0.4649, 0.0116], ["F", "1a", 0.5294, 0.941, 0.7109], ["F", "1a", 0.5448, 0.4968, 0.3404], ["F", "1a", 0.5735, 0.2408, 0.5403], ["F", "1a", 0.7479, 0.9431, 0.037], ["F", "1a", 0.7505, 0.9917, 0.5587], ["F", "1a", 0.7584, 0.7343, 0.7299], ["F", "1a", 0.8052, 0.261, 0.3157], ["F", "1a", 0.8191, 0.4648, 0.0391]], "relaxed_in": "r²SCAN+U (U = 1.7 eV on Mn)", "starting_structure": "a calculated one from the Materials Project"}, "ground_state": {"method": "r²SCAN+U", "program": "our DFT code", "energy_above_hull_meV_per_atom": 50, "magnetic_order": "ferrimagnetic"}, "notes_on_the_results": {"notes": ["The rest of the states lies in shells that aren't named, such as most elements' outer s, or in no orbital, as between the atoms. At the conduction-band bottom it is so large that the named shells are a poor description. Most metals' empty p shells aren't projected on, so their neighbours' counts and shares take in part of that weight.", "The remaining notes are on the crystal's structure and ground state.", "Its opposed Mn moments are equal, as in an antiferromagnet, and it counts as ferrimagnetic only because no symmetry relates their sites."]}, "run_times": {"this_property": ["Our DFT code, r²SCAN+U single point with density of states (40 atoms, 4×4×4 k-mesh, 8×8×8 k-mesh for the density of states, spin-polarised): 48 min on 16 vCPUs (Intel Xeon)."]}}